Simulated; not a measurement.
{"formula": "CaSiO3", "space_group": "P2_1/c", "property": "lattice thermal conductivity", "of": {"temperature_K": 300}, "method": {"name": "the phonons' Boltzmann equation with three-phonon, four-phonon and isotope scattering, and wave-like tunnelling between branches, on forces from r²SCAN", "program": "The DFT code, phono3py 4.13 and FourPhonon 1.3, with our own scripts for the force constants", "known_error": "In our test of r²SCAN near 300 K on 44 crystals that are bonded in three dimensions, it lay typically 13% above single crystals' measured values and 50% above polycrystals', and one in ten was off by a factor of 2."}, "notes": ["The conductivity is a mean over directions, for the perfect lattice as it is at 0 K, whether or not that survives to this temperature.", "The force constants were fitted to the forces in 70 randomly displaced supercells, with Born charges found by perturbation theory with r²SCAN.", "The strongest bonds set the cubic forces' share, which says little of a loosely held atom.", "The carriers' medians are weighted by the heat that each mode carries, and that of the free path needn't be the product of the other two. These medians follow whichever modes still carry the heat, so more scattering can raise them.", "Branches are counted from the lowest at each wavevector.", "The phonons' mesh has 75 wavevectors, and a listed mode's share of the heat is that of all its equivalent wavevectors together. The modes nearest Γ also stand for the longer waves that the mesh misses, so their shares, and those of the lowest frequencies, depend on the mesh.", "Tunnelling between branches is in the conductivity, and is left out of the shares of the heat and of the medians.", "An element's sites are numbered in the order in which the structure lists them.", "Wavevectors q are in the reciprocal axes of the conventional cell.", "The remaining notes are on the crystal's structure and ground state.", "The gap in r²SCAN is typically 20 to 30% too narrow, by our tests."], "structure": {"cell": {"a": 7.075, "b": 7.32, "c": 15.417, "beta": 95.51}, "sites": [["Ca", "4e", 0.0289, 0.1246, 0.2527], ["Ca", "4e", 0.2601, 0.6266, 0.5998], ["Ca", "4e", 0.2632, 0.1218, 0.602], ["Si", "4e", 0.2306, 0.1584, 0.9075], ["Si", "4e", 0.2306, 0.5924, 0.9076], ["Si", "4e", 0.4434, 0.6238, 0.3015], ["O", "4e", 0.0346, 0.6392, 0.8494], ["O", "4e", 0.0358, 0.1124, 0.8479], ["O", "4e", 0.2337, 0.1223, 0.0092], ["O", "4e", 0.2369, 0.6278, 0.0099], ["O", "4e", 0.2725, 0.1242, 0.39], ["O", "4e", 0.2997, 0.6238, 0.2144], ["O", "4e", 0.3299, 0.1253, 0.201], ["O", "4e", 0.4063, 0.6967, 0.8644], ["O", "4e", 0.4076, 0.0556, 0.8642]], "relaxed_in": "r²SCAN", "starting_structure": "a measured one from the Crystallography Open Database"}, "values": {"conductivity_W_per_m_K": 4.5, "conductivity_by_axis_W_per_m_K": {"a": 4.1, "b": 5.8, "c": 3.6}, "principal_conductivities_W_per_m_K": [3.4, 4.4, 5.8], "isotopically_pure_conductivity_W_per_m_K": 4.6, "conductivity_in_100_nm_grains_W_per_m_K": 3.2, "conductivity_by_axis_within_one_100_nm_grain_W_per_m_K": {"a": 2.9, "b": 4.1, "c": 2.5}, "frequency_below_which_heat_is_carried_in_100_nm_grains_cm-1": {"50%": 76, "90%": 280}, "percent_of_heat_by_the_lowest_three_branches_in_100_nm_grains": 52, "lattice_thermal_diffusivity_mm2_per_s": 2.1, "isochoric_heat_capacity_MJ_per_m3_K": 2.13, "heat_carriers": {"median_free_path_nm": 39, "median_speed_km_per_s": 3.8, "median_lifetime_ps": 8.6, "percent_of_heat_capacity_that_carries_half_the_heat": 0.52}, "frequency_below_which_heat_is_carried_cm-1": {"50%": 66, "90%": 191}, "percent_of_heat_by_frequency_cm-1": {"0 to 50": 30, "50 to 100": 50, "100 to 150": 7, "150 to 200": 4, "200 to 250": 2, "250 to 300": 1, "300 to 350": 1, "350 to 400": 0, "over 400": 5}, "percent_of_heat_by_branch": {"1": 32, "2": 22, "3": 9, "4": 12, "5": 3, "6": 2, "7 to 180": 20}, "modes_that_carry_the_most_heat": [{"branch": 1, "at": "q = (0, 1/5, 0)", "equivalent_wavevectors": 2, "frequency_cm-1": 37, "speed_km_per_s": 4.0, "lifetime_ps": 57, "percent_of_heat": 6.8}, {"branch": 2, "at": "q = (0, 1/5, 1/3)", "equivalent_wavevectors": 4, "frequency_cm-1": 51, "speed_km_per_s": 4.0, "lifetime_ps": 28, "percent_of_heat": 5.2}, {"branch": 1, "at": "q = (0, 1/5, 1/3)", "equivalent_wavevectors": 4, "frequency_cm-1": 42, "speed_km_per_s": 3.6, "lifetime_ps": 31, "percent_of_heat": 4.8}, {"branch": 2, "at": "q = (1/5, 0, 0)", "equivalent_wavevectors": 2, "frequency_cm-1": 37, "speed_km_per_s": 3.9, "lifetime_ps": 36, "percent_of_heat": 4.1}, {"branch": 1, "at": "q = (1/5, 0, 0)", "equivalent_wavevectors": 2, "frequency_cm-1": 32, "speed_km_per_s": 4.0, "lifetime_ps": 33, "percent_of_heat": 4.0}, {"branch": 4, "at": "q = (0, 0, 1/3)", "equivalent_wavevectors": 2, "frequency_cm-1": 54, "speed_km_per_s": 7.2, "lifetime_ps": 12, "percent_of_heat": 3.6}, {"branch": 4, "at": "q = (0, 1/5, 0)", "equivalent_wavevectors": 2, "frequency_cm-1": 74, "speed_km_per_s": 7.1, "lifetime_ps": 8.6, "percent_of_heat": 3.2}, {"branch": 3, "at": "q = (1/5, 0, 0)", "equivalent_wavevectors": 2, "frequency_cm-1": 74, "speed_km_per_s": 7.0, "lifetime_ps": 7.8, "percent_of_heat": 2.9}], "heat_capacity_weighted_anharmonic_linewidth_percent_of_frequency": 2.0, "cubic_forces_at_classical_thermal_displacements_percent_of_harmonic": 14, "four_phonon_percent_of_heat_carrying_phonons_scattering": 7, "tunnelling_percent_of_conductivity": 17}, "measured": ["Measured on CaSiO3 (wollastonite, P-1): thermal conductivity 4.03 W/(m K) (polycrystal, 298 K, mineral aggregate, average over orientations).", "Measured on CaSiO3 (wollastonite, P-1): thermal conductivity 4.03 W/(m K) (polycrystal, 298 K, average over crystal orientations).", "Measured on CaSiO3 (wollastonite, P-1): thermal conductivity 2.5 W/(m K).", "Measured on CaSiO3 (wollastonite, P-1): thermal conductivity 4.03 W/(m K) (polycrystal, 298 K).", "Measured on CaSiO3 (wollastonite, P-1): thermal conductivity 2.6 W/(m K) (ceramic)."], "ground_state": {"method": "r²SCAN", "program": "dft", "energy_above_hull_meV_per_atom": 0, "magnetic_order": "none"}, "notes_on_the_results": {"notes": ["The direction of the lowest principal value lies 28° from c.", "The conductivity would be 7% higher without four-phonon scattering, and unchanged in the relaxation-time approximation.", "Our own correction for the longest sound waves, which phono3py's mesh samples poorly, gives 19% of the conductivity.", "The grains' walls are taken to scatter every phonon. The conductivity in grains includes 0.77 W/(m K) of tunnelling, which was calculated again with the walls' scattering added to the modes' widths. The values by axis within one grain include tunnelling.", "Tunnelling isn't calculated again for the mean values without four-phonon scattering and with one isotope of each element, but is held at 0.77 W/(m K).", "By the fitted force constants, the lowest optical mode at Γ is 53 cm⁻¹, moving the atoms mostly along a, with 42% of its kinetic energy on Ca (15% on Ca2 and 15% on Ca3), 37% on O and 20% on Si; and the lowest mode of the waves that double the cell, at q = (0, 0, 1/2), is 32 cm⁻¹, moving the atoms mostly along a, with 40% of its kinetic energy on O, 36% on Ca (12% on Ca1 and 12% on Ca2) and 24% on Si. Under 40 cm⁻¹ the fit can be off by tens of cm⁻¹, and can hide a weak instability. A mode can be low because its atoms are heavy, so these shares needn't show which atom is held most loosely.", "A separate calculation of its harmonic spectrum, by frozen waves, found no imaginary mode at its own wavevectors."]}, "run_times": {"this_property": ["Drawing of randomly displaced supercells: 10 s on 4 vCPUs (AMD EPYC).", "r²SCAN single point, 52 runs: from 17 s (180 atoms, 2 k-points) to 2.3 min (300 atoms, 4 k-points) on 16 vCPUs, summing to 41 min.", "r²SCAN single point, 19 runs: from 48 s (180 atoms, 2 k-points) to 3.9 min (300 atoms, 2 k-points) on 4 vCPUs, summing to 33 min.", "r²SCAN single point, 3 runs: from 3 s (180 atoms, 2 k-points) to 3 s (240 atoms, 2 k-points) on one H100 GPU, summing to 9 s.", "r²SCAN DFPT permittivity and Born charges with their ground state (60 atoms, 18 k-points, further k-points of its own for the field's response): 50 s on 16 vCPUs (AMD EPYC).", "phono3py and FourPhonon, phonon Boltzmann transport with three-phonon scattering and randomly sampled four-phonon processes, after a fit of force constants to given forces (60 atoms, 75 three-phonon q-points): 29 min on 32 vCPUs (AMD EPYC).", "Together these used 29 vCPU-hours and 9 s of an H100."]}}